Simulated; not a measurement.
{"material": "amorphous Hf₆₅Mg₃₅ oxide", "family": "amorphous high-κ oxides", "design": {"base": "Hf", "second": "Mg", "second_percent": 35, "third": null, "third_percent": 0, "fourth": null, "fourth_percent": 0, "nitrogen": 0}, "nominal_atomic_percent": {"Hf": 24.53, "Mg": 13.21, "O": 62.26}, "method": "One cell of this glass, which learned potentials quenched from the melt and DFT then relaxed. One cell's values scatter about the glass's. Springs kept the hot anions from pairing. So fast a quench leaves more disorder than a real glass has, and the composition may really crystallise or unmix. VASP then calculated the cells in r²SCAN+rVV10 at one k-point, without spin. A cell counts as relaxed if no force is over 0.15 eV/Å. A learned potential proposes how the ions follow a strain or a field, and directions in which it slides are pinned. That can leave one cell's modulus a fifth too high. The moduli are Voigt's averages, an upper bound. Neighbours are counted within 1.32 times the cation's usual distance to its three nearest anions, and their means are over the cations. The mean bond length averages each kind of bond's median. The formation energy is from the elements' crystals and molecules, whose runs had their own cutoff and k-meshes, with no correction. The electrons' responses are plain r²SCAN's. The spectrum is of independent electrons on a finer mesh, with the empty bands raised by HSE06's shift. Tauc's line is fitted where α is 30,000 to 200,000 per cm, and no gap is given where it ends well below the cells' lowest transitions. The index is at 633 nm, from ε∞ in a finite field, with that spectrum's dispersion.", "check_against_measurements": {"summary": "Against measurements on dense films and bulk glasses of oxides and oxynitrides, this method's mean error, and its root-mean-square error in a change, were: density 1% low and 5% (45 cases); Young's modulus 18% low and 21% (29 cases); index 1% high and 3% (34 cases); dielectric constant κ 3% low and 37% (76 cases); Tauc gap 13% low and 23% (31 cases, and 1 with no value). Over amorphous materials of all sorts, they were 1% high and 2% for 50 bond lengths, and 1% high and 13% for 53 coordination numbers. No formation energy or thermal conductivity was compared.", "properties": {"density": {"bar": "met", "least_change_taken_as_resolved": "12%"}, "Young's modulus": {"bar": "missed, with an error in a change of 21% (23% among films), against a bar of 11% and 64% for predicting no change", "least_change_taken_as_resolved": "26%"}, "refractive index": {"bar": "missed, with an error in a change of 4.1% among films, against a bar of 3.5% and 19% for predicting no change", "least_change_taken_as_resolved": "7%"}, "dielectric constant κ": {"bar": "missed, with an error in a change of 37% (45% among films), against a bar of 15% and 90% for predicting no change", "least_change_taken_as_resolved": "57%"}, "Tauc gap": {"bar": "missed, with an error in a change of 23%, against a bar of 9% and 39% for predicting no change", "least_change_taken_as_resolved": "26%"}, "mean bond length": {"bar": "missed, with an error in a change of 2.7% among films, against a bar of 2% and 22% for predicting no change", "least_change_taken_as_resolved": "4%"}, "mean coordination number": {"bar": "missed, with an error in a change of 13% (15% among films), against a bar of 10% and 69% for predicting no change", "least_change_taken_as_resolved": "17%"}}}, "atoms_in_the_cell": {"Hf": 24, "Mg": 13, "O": 61}, "density_g_per_cm3": 7.808, "youngs_modulus_gpa": 155.088, "mean_coordination": 5.946, "mean_bond_length_angstrom": 2.094, "formation_energy_ev_per_atom": -3.508, "static_dielectric_constant": 17.993, "refractive_index": 1.978, "tauc_gap_ev": 5.573, "bulk_modulus_gpa": 134.64, "shear_modulus_gpa": 59.283, "electronic_dielectric_constant": 3.807, "hse06_gap_between_levels_at_gamma_ev": 5.481, "failures": [], "structure_from_the_learned_potential": {"cubic_cell_side_angstrom": 10.607, "positions_angstrom": {"Hf": [[9.262, 8.252, 3.222], [8.993, 4.695, 7.48], [5.022, 4.162, 2.406], [9.441, 7.155, 9.952], [5.181, 2.437, 5.608], [2.725, 8.411, 3.274], [0.452, 7.308, 5.443], [2.059, 3.23, 0.623], [3.61, 6.273, 0.382], [5.134, 10.035, 6.398], [9.545, 3.801, 0.286], [9.45, 4.779, 3.582], [10.367, 9.544, 8.545], [7.625, 2.258, 2.385], [6.168, 7.302, 3.988], [6.564, 4.497, 9.807], [7.466, 1.393, 8.328], [7.97, 9.839, 0.862], [5.206, 1.474, 0.168], [1.454, 5.581, 8.306], [1.682, 10.281, 5.758], [2.855, 1.157, 3.16], [5.08, 6.223, 7.385], [1.499, 2.987, 5.697]], "Mg": [[8.754, 2.477, 5.578], [6.585, 4.8, 5.117], [4.057, 3.374, 8.254], [2.756, 9.548, 0.189], [1.623, 5.558, 2.931], [7.35, 6.756, 1.352], [3.025, 0.676, 8.47], [7.58, 8.251, 6.669], [0.189, 2.028, 8.311], [5.927, 9.999, 3.375], [2.514, 8.364, 8.322], [10.388, 1.152, 2.736], [5.558, 8.942, 9.509]], "O": [[8.4, 3.286, 9.052], [7.124, 2.375, 6.548], [0.801, 9.041, 4.183], [6.285, 3.217, 0.977], [0.768, 7.472, 9.22], [1.602, 10.069, 9.277], [2.388, 7.165, 1.723], [0.364, 4.466, 1.558], [3.135, 4.618, 1.88], [0.714, 4.177, 4.329], [6.301, 8.971, 5.14], [3.723, 7.967, 9.988], [10.124, 5.223, 9.186], [3.314, 2.662, 4.67], [8.899, 8.027, 8.199], [1.108, 1.222, 4.474], [8.515, 4.525, 5.398], [9.088, 2.269, 3.759], [8.388, 4.139, 2.045], [5.529, 5.694, 1.026], [6.786, 10.347, 7.442], [7.143, 5.398, 8.036], [7.034, 8.26, 0.008], [9.031, 1.887, 1.015], [6.436, 6.578, 5.872], [4.704, 8.354, 3.06], [10.157, 3.083, 6.802], [1.525, 1.242, 7.072], [5.859, 2.635, 9.137], [0.532, 2.833, 10.002], [4.335, 10.491, 9.956], [6.476, 0.59, 1.897], [7.272, 8.633, 2.639], [5.475, 0.696, 4.736], [3.238, 10.126, 4.537], [6.976, 0.449, 10.08], [2.216, 3.899, 7.389], [9.405, 0.658, 8.118], [3.008, 6.616, 7.519], [9.317, 10.139, 2.486], [7.846, 6.304, 3.351], [3.25, 9.717, 7.102], [0.79, 8.809, 6.85], [0.024, 5.842, 6.782], [2.254, 6.881, 4.545], [9.107, 8.061, 5.255], [4.123, 2.161, 1.906], [10.482, 6.522, 3.571], [3.357, 2.346, 9.887], [8.135, 5.543, 10.572], [5.159, 5.561, 3.792], [2.694, 10.085, 2.014], [6.254, 3.198, 3.833], [9.317, 7.47, 1.333], [1.431, 1.871, 1.959], [5.026, 4.305, 6.492], [9.575, 9.403, 10.324], [5.483, 8.178, 7.682], [2.287, 5.072, 10.082], [4.424, 1.458, 7.164], [4.771, 5.214, 9.175]]}}, "structure_relaxed_by_dft": {"cubic_cell_side_angstrom": 10.584, "positions_angstrom": {"Hf": [[9.271, 8.25, 3.214], [8.967, 4.678, 7.46], [5.011, 4.149, 2.41], [9.421, 7.139, 9.932], [5.186, 2.434, 5.591], [2.719, 8.395, 3.267], [0.439, 7.281, 5.443], [2.059, 3.23, 0.618], [3.607, 6.25, 0.388], [5.11, 10.016, 6.384], [9.522, 3.795, 0.277], [9.44, 4.754, 3.545], [10.331, 9.526, 8.526], [7.606, 2.251, 2.367], [6.164, 7.277, 3.972], [6.547, 4.483, 9.791], [7.449, 1.395, 8.307], [7.948, 9.817, 0.86], [5.194, 1.467, 0.164], [1.45, 5.56, 8.296], [1.686, 10.254, 5.75], [2.846, 1.16, 3.16], [5.07, 6.203, 7.372], [1.508, 2.986, 5.686]], "Mg": [[8.755, 2.474, 5.562], [6.588, 4.79, 5.106], [4.057, 3.363, 8.228], [2.73, 9.527, 0.191], [1.622, 5.555, 2.936], [7.348, 6.728, 1.354], [3.024, 0.67, 8.46], [7.541, 8.248, 6.662], [0.214, 2.014, 8.292], [5.908, 9.966, 3.362], [2.491, 8.337, 8.315], [10.364, 1.167, 2.709], [5.522, 8.903, 9.51]], "O": [[8.367, 3.28, 9.042], [7.125, 2.418, 6.541], [0.798, 9.023, 4.169], [6.265, 3.194, 0.968], [0.771, 7.456, 9.194], [1.586, 10.055, 9.254], [2.37, 7.147, 1.726], [0.342, 4.465, 1.576], [3.126, 4.61, 1.881], [0.735, 4.185, 4.326], [6.241, 8.938, 5.122], [3.702, 7.945, 9.977], [10.103, 5.197, 9.166], [3.32, 2.665, 4.654], [8.876, 8.007, 8.174], [1.107, 1.222, 4.471], [8.518, 4.525, 5.383], [9.09, 2.313, 3.735], [8.344, 4.127, 2.014], [5.525, 5.672, 1.031], [6.806, 10.34, 7.375], [7.115, 5.39, 8.017], [7.019, 8.23, 0.013], [9.007, 1.866, 0.993], [6.417, 6.563, 5.858], [4.695, 8.319, 3.027], [10.152, 3.073, 6.789], [1.548, 1.241, 7.056], [5.838, 2.627, 9.108], [0.535, 2.829, 9.979], [4.313, 10.463, 9.932], [6.451, 0.582, 1.882], [7.27, 8.616, 2.636], [5.494, 0.703, 4.716], [3.259, 10.107, 4.534], [6.948, 0.433, 10.041], [2.223, 3.88, 7.385], [9.385, 0.67, 8.102], [2.997, 6.599, 7.508], [9.29, 10.141, 2.474], [7.834, 6.264, 3.341], [3.23, 9.681, 7.093], [0.77, 8.792, 6.834], [0.024, 5.823, 6.775], [2.255, 6.881, 4.557], [9.067, 8.046, 5.24], [4.114, 2.153, 1.903], [10.463, 6.513, 3.575], [3.353, 2.343, 9.866], [8.12, 5.534, 10.543], [5.137, 5.541, 3.796], [2.659, 10.069, 2.015], [6.258, 3.19, 3.827], [9.305, 7.451, 1.339], [1.426, 1.894, 1.968], [5.005, 4.3, 6.479], [9.548, 9.363, 10.306], [5.472, 8.172, 7.671], [2.275, 5.06, 10.073], [4.428, 1.442, 7.148], [4.748, 5.207, 9.171]]}}, "run_times": ["melt and quench on the learned potential PET-MAD-S 1.6 (with VASP's single points, to correct its pressure), 6 runs (98 to 101 atoms): 6,382 to 13,821 s each on 4 vCPUs (AMD EPYC).", "r²SCAN+rVV10 relaxation in VASP, 6 runs (98 to 101 atoms): 310 to 596 s each on 16 vCPUs (AMD EPYC).", "r²SCAN response to a field in VASP, 4 runs (98 to 101 atoms): 1,169 to 1,571 s each on 16 vCPUs (AMD EPYC).", "r²SCAN+rVV10 force constants in VASP, 4 runs (98 to 101 atoms): 582 to 881 s each on 16 vCPUs (AMD EPYC).", "r²SCAN+rVV10 elastic constants in VASP, 6 runs (98 to 101 atoms): 751 to 1,310 s each on 16 vCPUs (AMD EPYC).", "HSE06 levels in VASP, 4 runs (98 to 101 atoms): 106 to 238 s each on 16 vCPUs (AMD EPYC, Intel Xeon).", "r²SCAN optical spectrum in VASP, 4 runs (98 to 101 atoms): 495 to 760 s each on 16 vCPUs (AMD EPYC, Intel Xeon)."]}